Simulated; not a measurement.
{"formula": "LaScS2", "space_group": "R3m", "property": "electric field gradients and quadrupole couplings", "method": {"name": "r²SCAN", "program": "dft", "known_error": "In our tests on 74 crystals, 83 quadrupole couplings of various elements lay typically 10% from the measured ones, and within 25% four times in five, though small ones can be far off."}, "notes": ["The gradients are for atoms at rest. Vzz is the tensor's principal value of largest size. A coupling is the size of eQVzz/h, for the isotope's tabulated quadrupole moment Q (Stone, IAEA, INDC(NDS)-0833, 2021). A site's number counts its element's sites in the structure's order."], "caution": "Some of these results are doubtful; see the notes after them.", "structure": {"cell": {"a": 3.829, "c": 20.493}, "sites": [["La", "3a", 0, 0, 0], ["Sc", "3a", 0, 0, 0.1763], ["S", "3a", 0, 0, 0.5747], ["S", "3a", 0, 0, 0.767]], "relaxed_in": "r²SCAN", "starting_structure": "a calculated one from the Alexandria database"}, "values": {"sites": {"La": {"Vzz_1e21_V_per_m2": -6.36, "asymmetry": 0.0, "isotope": "139La", "quadrupole_coupling_size_MHz": 31.7, "highest_NQR_line_MHz": 6.79}, "Sc": {"Vzz_1e21_V_per_m2": -0.53, "asymmetry": 0.0, "Vzz_axis": "along c", "isotope": "45Sc", "quadrupole_coupling_size_MHz": 2.8, "highest_NQR_line_MHz": 0.601}, "S1": {"Vzz_1e21_V_per_m2": -0.22, "asymmetry": 0.0, "isotope": "33S", "quadrupole_coupling_size_MHz": 0.362, "highest_NQR_line_MHz": 0.181}, "S2": {"Vzz_1e21_V_per_m2": 0.08, "asymmetry": 0.0, "isotope": "33S", "quadrupole_coupling_size_MHz": 0.142, "highest_NQR_line_MHz": 0.071}}}, "ground_state": {"method": "r²SCAN", "program": "dft", "energy_above_hull_meV_per_atom": 88, "magnetic_order": "none"}, "notes_on_the_results": {"notes": ["At La, S1 and S2, a coarser mesh of k-points may change the gradient by up to a quarter, or by 0.04 × 10²¹ V/m² where it is small."]}, "run_times": {"this_property": ["r²SCAN single point with electric field gradients, 2 runs (4 atoms): 16 s (5,324 k-points) and 24 s (13,500 k-points) on 16 vCPUs (Intel Xeon)."]}}